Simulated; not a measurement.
{"material": "amorphous Ta₈₂Si₁₈ oxide", "family": "amorphous high-κ oxides", "design": {"base": "Ta", "second": "Si", "second_percent": 18, "third": null, "third_percent": 0, "fourth": null, "fourth_percent": 0, "nitrogen": 0}, "nominal_atomic_percent": {"O": 70.67, "Si": 5.28, "Ta": 24.05}, "method": "One cell of this glass, which learned potentials quenched from the melt and DFT then relaxed. One cell's values scatter about the glass's. Springs kept the hot anions from pairing. So fast a quench leaves more disorder than a real glass has, and the composition may really crystallise or unmix. VASP then calculated the cells in r²SCAN+rVV10 at one k-point, without spin. A learned potential proposes how the ions follow a strain or a field, and directions in which it slides are pinned. That can leave one cell's modulus a fifth too high. The moduli are Voigt's averages, an upper bound. Neighbours are counted within 1.32 times the cation's usual distance to its three nearest anions, and their means are over the cations. The mean bond length averages each kind of bond's median. The formation energy is from the elements' crystals and molecules, with no correction. The electrons' responses are plain r²SCAN's. The spectrum is of independent electrons on a finer mesh, with the empty bands raised by HSE06's shift. Tauc's line is fitted where α is 30,000 to 200,000 per cm, and no gap is given where it ends well below the cells' lowest transitions. The index is at 633 nm, from ε∞ in a finite field, with that spectrum's dispersion.", "check_against_measurements": {"summary": "Against measurements on dense films and bulk glasses of oxides and oxynitrides, this method's mean error, and its root-mean-square error in a change, were: density 1% low and 5% (45 cases); Young's modulus 18% low and 21% (29 cases); index 1% high and 3% (34 cases); dielectric constant κ 3% low and 37% (76 cases); Tauc gap 13% low and 23% (31 cases, and 1 with no value). Over amorphous materials of all sorts, they were 1% high and 2% for 50 bond lengths, and 1% high and 13% for 53 coordination numbers. No formation energy or thermal conductivity was compared.", "properties": {"density": {"bar": "met", "least_change_taken_as_resolved": "12%"}, "Young's modulus": {"bar": "missed, with an error in a change of 21% (23% among films), against a bar of 11% and 64% for predicting no change", "least_change_taken_as_resolved": "26%"}, "refractive index": {"bar": "missed, with an error in a change of 4.1% among films, against a bar of 3.5% and 19% for predicting no change", "least_change_taken_as_resolved": "7%"}, "dielectric constant κ": {"bar": "missed, with an error in a change of 37% (45% among films), against a bar of 15% and 90% for predicting no change", "least_change_taken_as_resolved": "57%"}, "Tauc gap": {"bar": "missed, with an error in a change of 23%, against a bar of 9% and 39% for predicting no change", "least_change_taken_as_resolved": "26%"}, "mean bond length": {"bar": "missed, with an error in a change of 2.7% among films, against a bar of 2% and 22% for predicting no change", "least_change_taken_as_resolved": "4%"}, "mean coordination number": {"bar": "missed, with an error in a change of 13% (15% among films), against a bar of 10% and 69% for predicting no change", "least_change_taken_as_resolved": "17%"}}}, "atoms_in_the_cell": {"O": 70, "Si": 5, "Ta": 24}, "density_g_per_cm3": 6.637, "youngs_modulus_gpa": 101.061, "mean_coordination": 5.414, "mean_bond_length_angstrom": 1.916, "formation_energy_ev_per_atom": -3.014, "bulk_modulus_gpa": 69.63, "shear_modulus_gpa": 40.164, "failures": [], "structure_from_the_learned_potential": {"cubic_cell_side_angstrom": 11.285, "positions_angstrom": {"O": [[8.476, 8.703, 1.178], [8.229, 6.243, 2.59], [6.189, 6.757, 4.358], [1.075, 0.057, 10.5], [5.139, 3.12, 5.06], [2.341, 3.237, 1.988], [10.99, 10.032, 1.779], [4.069, 5.65, 5.358], [6.256, 5.729, 8.025], [8.589, 10.951, 7.089], [6.268, 8.119, 2.071], [0.177, 1.757, 5.928], [6.259, 9.346, 5.655], [5.786, 2.745, 1.054], [3.596, 7.96, 6.838], [0.365, 8.645, 10.821], [8.15, 8.416, 4.034], [10.695, 4.666, 7.358], [1.632, 8.682, 4.926], [8.237, 6.649, 6.524], [7.891, 1.327, 1.385], [0.075, 2.52, 9.818], [5.381, 4.807, 10.145], [4.773, 2.811, 8.562], [0.04, 0.416, 8.234], [5.171, 6.52, 0.68], [4.953, 8.802, 10.825], [0.017, 5.353, 9.785], [9.407, 3.653, 10.991], [5.855, 11.094, 0.486], [7.17, 8.579, 8.063], [4.142, 1.325, 2.487], [8.969, 11.043, 3.17], [1.987, 1.728, 3.989], [2.212, 6.166, 3.453], [7.054, 3.158, 7.103], [4.151, 8.313, 4.033], [8.762, 3.418, 2.366], [0.752, 3.978, 4.892], [0.513, 6.355, 1.074], [10.628, 7.408, 6.099], [8.694, 1.765, 5.251], [2.982, 5.652, 0.584], [6.96, 4.906, 0.848], [6.858, 1.767, 3.603], [8.415, 4.859, 8.906], [7.235, 7.154, 10.349], [10.548, 7.718, 2.957], [3.007, 7.482, 9.509], [6.34, 11.004, 8.864], [9.371, 6.402, 0.479], [7.179, 2.8, 10.082], [6.096, 0.593, 6.306], [4.738, 4.715, 2.609], [2.613, 8.838, 0.923], [1.915, 0.379, 1.662], [4.014, 0.833, 10.276], [7.292, 4.603, 4.701], [5.926, 10.587, 3.142], [0.008, 4.478, 2.48], [10.76, 10.428, 5.932], [10.739, 1.974, 3.47], [1.426, 8.91, 7.887], [9.885, 5.606, 4.381], [3.527, 3.263, 10.872], [9.599, 7.371, 9.148], [1.627, 6.257, 6.188], [3.809, 9.842, 8.728], [9.554, 2.364, 7.978], [2.283, 1.854, 8.819]], "Si": [[2.552, 1.655, 2.466], [0.62, 2.396, 4.527], [2.991, 8.546, 8.228], [0.89, 1.213, 9.361], [3.65, 2.274, 9.595]], "Ta": [[10.161, 5.994, 2.296], [6.704, 2.145, 5.588], [0.402, 8.902, 6.275], [7.844, 3.174, 0.63], [10.095, 0.93, 6.893], [11.273, 5.462, 5.847], [9.362, 9.248, 2.648], [8.07, 6.403, 4.722], [5.38, 4.854, 4.319], [3.659, 7.552, 0.003], [6.919, 10.23, 7.175], [3.009, 7.231, 5.146], [1.764, 5.093, 2.035], [1.148, 10.14, 0.661], [8.88, 1.69, 3.247], [10.756, 6.985, 10.544], [10.129, 3.865, 9.185], [6.403, 3.89, 8.754], [7.741, 6.79, 8.487], [5.91, 0.9, 2.014], [5.044, 10.595, 10.089], [4.774, 4.42, 0.548], [5.967, 8.82, 3.809], [7.215, 6.919, 0.917]]}}, "structure_relaxed_by_dft": {"cubic_cell_side_angstrom": 11.192, "positions_angstrom": {"O": [[8.482, 8.626, 1.183], [8.053, 6.139, 2.62], [6.198, 6.757, 4.419], [0.993, 0.04, 10.455], [5.056, 3.139, 5.025], [2.489, 3.215, 1.999], [11.051, 9.821, 1.948], [3.971, 5.692, 5.358], [6.118, 5.712, 7.967], [8.512, 10.846, 7.041], [6.217, 8.113, 2.053], [0.26, 1.701, 5.92], [6.098, 9.274, 5.664], [5.736, 2.69, 1.015], [3.511, 8.029, 6.759], [0.392, 8.52, 10.821], [8.092, 8.391, 4.058], [10.558, 4.65, 7.243], [1.555, 8.712, 4.797], [8.114, 6.578, 6.538], [7.939, 1.354, 1.344], [0.094, 2.515, 9.705], [5.327, 4.76, 10.082], [4.737, 2.742, 8.498], [11.182, 0.354, 8.175], [5.122, 6.463, 0.699], [4.962, 8.681, 10.638], [0.008, 5.346, 9.632], [9.386, 3.655, 10.892], [5.896, 10.954, 0.467], [7.06, 8.58, 8.038], [4.195, 1.225, 2.499], [8.996, 10.968, 3.123], [2.097, 1.68, 4.011], [2.154, 6.199, 3.443], [7.06, 3.154, 7.056], [4.102, 8.311, 3.941], [8.855, 3.532, 2.267], [0.931, 3.934, 4.929], [0.403, 6.086, 1.037], [10.293, 7.288, 5.641], [8.713, 1.774, 5.175], [2.936, 5.63, 0.569], [6.878, 4.847, 0.834], [6.908, 1.889, 3.493], [8.308, 4.848, 8.846], [7.138, 7.123, 10.295], [10.312, 7.376, 2.889], [2.916, 7.404, 9.39], [6.153, 11.05, 8.736], [9.199, 6.27, 0.466], [7.154, 2.759, 9.971], [6.121, 0.664, 6.13], [4.714, 4.747, 2.611], [2.7, 8.82, 0.92], [1.937, 0.406, 1.661], [3.94, 0.84, 10.338], [7.215, 4.568, 4.731], [6.041, 10.545, 3.174], [0.125, 4.293, 2.563], [10.624, 10.27, 5.834], [10.774, 1.971, 3.453], [1.253, 8.788, 7.789], [9.729, 5.245, 4.328], [3.426, 3.277, 10.755], [9.484, 7.363, 9.075], [1.438, 6.476, 6.158], [3.591, 9.831, 8.737], [9.46, 2.346, 7.888], [2.269, 1.747, 8.726]], "Si": [[2.633, 1.632, 2.479], [0.74, 2.356, 4.543], [2.833, 8.519, 8.157], [0.858, 1.162, 9.28], [3.596, 2.231, 9.531]], "Ta": [[9.943, 5.589, 2.229], [6.697, 2.265, 5.471], [0.285, 8.694, 6.13], [7.793, 3.164, 0.567], [10.003, 0.901, 6.808], [11.162, 5.386, 5.719], [9.375, 9.088, 2.668], [8.129, 6.417, 4.719], [5.329, 4.901, 4.34], [3.636, 7.476, 11.148], [6.799, 10.225, 7.116], [2.949, 7.282, 5.065], [1.777, 5.046, 2.048], [1.199, 10.048, 0.711], [8.925, 1.688, 3.188], [10.622, 6.914, 10.479], [10.033, 3.838, 9.065], [6.329, 3.879, 8.666], [7.615, 6.786, 8.45], [5.957, 0.87, 1.987], [4.953, 10.512, 10.015], [4.708, 4.362, 0.574], [5.943, 8.763, 3.816], [7.137, 6.86, 0.95]]}}, "run_times": ["melt and quench on the learned potential PET-MAD-S 1.6, 6 runs (99 to 102 atoms): 7,066 to 9,658 s each on 4 vCPUs (AMD EPYC).", "r²SCAN+rVV10 relaxation in VASP, 6 runs (99 to 102 atoms): 290 to 2,780 s each on 16 vCPUs (AMD EPYC, Intel Xeon).", "r²SCAN response to a field in VASP, 4 runs (99 to 102 atoms): 1,346 to 3,065 s each on 16 vCPUs (AMD EPYC, Intel Xeon).", "r²SCAN response to a field in VASP (again, by damped steps, as the Born charges had missed their sum rule), 2 runs (99 atoms): 4,048 to 5,493 s each on 16 vCPUs (AMD EPYC).", "r²SCAN+rVV10 force constants in VASP, 4 runs (99 to 102 atoms): 420 to 906 s each on 16 vCPUs (AMD EPYC, Intel Xeon).", "r²SCAN+rVV10 elastic constants in VASP, 5 runs (99 to 102 atoms): 824 to 1,738 s each on 16 vCPUs (AMD EPYC, Intel Xeon).", "HSE06 levels in VASP, 4 runs (99 to 102 atoms): 194 to 298 s each on 16 vCPUs (AMD EPYC, Intel Xeon).", "r²SCAN optical spectrum in VASP, 4 runs (99 to 102 atoms): 552 to 1,237 s each on 16 vCPUs (AMD EPYC, Intel Xeon).", "r²SCAN+rVV10 elastic constants in VASP, with no result: 1,776 s on 16 vCPUs (AMD EPYC)."]}